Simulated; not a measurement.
{"formula": "Cu3VTe4", "space_group": "P-43m", "property": "point defect", "of": {"defect": "Sb on Te's site"}, "method": {"name": "HSE06 supercell at one k-point, with the atoms held where r²SCAN+rVV10 left them after a search in PBEsol, and corrected for its size", "program": "VASP 6.6.1, with our DFT code for the band gap and the permittivities, and pydefect 0.10.1 for the correction", "known_error": "Only two deep acceptors' levels were checked, which were 0.06 and 0.13 eV deeper than measured."}, "notes": ["Charges from +1 to −1 were calculated, in a supercell of 48 atoms whose images lie 10.1 Å apart. There, at one mean-value k-point, away from Γ, VASP relaxed nine defect structures with PBEsol, and then, with r²SCAN+rVV10, the best at each charge that the defect held. A relaxation stops, often at its first step in the second functional, once it is predicted to gain under 4 meV more in the first or 8 meV in the second, and that gain is counted. One that runs out of steps may have up to 50 meV left. The size correction (after Kumagai and Oba) uses a static permittivity of 11.4.", "Only the nearest neighbours are listed, so longer bonds may be left out.", "The remaining notes are on the crystal's structure and ground state.", "r²SCAN+rVV10 puts Cu's and Ag's filled d levels too high, so such a compound's gap is typically 0.6 to 1.1 eV too narrow, and can close."], "caution": "Some of these results are doubtful; see the notes after them.", "structure": {"cell": {"a": 5.846}, "sites": [["Cu", "3c", 0, 0.5, 0.5], ["V", "1b", 0.5, 0.5, 0.5], ["Te", "4e", 0.2467, 0.2467, 0.2467]], "relaxed_in": "r²SCAN+rVV10", "starting_structure": "a calculated one from the Materials Project"}, "values": {"host_band_gap_eV": 1.1, "stable_charges": null, "transition_levels": [{"charges": "0/-1", "above_valence_band_eV": null, "below_conduction_band_eV": null}]}, "ground_state": {"method": "r²SCAN+rVV10", "program": "our DFT code", "energy_above_hull_meV_per_atom": 0, "magnetic_order": "none"}, "notes_on_the_results": {"notes": ["VASP then ran HSE06 on three of the defect's structures and on the perfect cell, with the atoms held. Those are the states that were stable in r²SCAN or might become so, and the hybrid hasn't tested any other charge. The valence-band top is the perfect cell's highest level, moved by r²SCAN's step from its k-point to the true top, and the gap of 1.1 eV is HSE06's by our DFT code. These values leave out spin–orbit coupling, which narrows the ground state's gap by 0.09 eV.", "A carrier is widely spread in the hybrid. In so small a cell its exchange with itself and the size correction then make its level too deep, so that isn't settled. In our tests such acceptors came out 0.15 to 0.35 eV deeper than measured.", "A charge of +1 isn't counted, since its last carriers are probably the band's own, which only so small a cell holds near the defect.", "As the Fermi level rises through the gap, the defect's charge seems to go from +1 to 0, then −1. (+1/0) isn't settled, and came out 0.01 eV above the valence-band top and 1.09 eV below the conduction-band bottom. (0/−1) isn't settled, and came out 0.43 eV above the valence-band top and 0.67 eV below the conduction-band bottom.", "Counting from the valence-band top, the study from r²SCAN+rVV10's energies, in the same gap, has (0/−1) at 0.17 eV.", "At a charge of −1, it has 3 Cu at 2.54 Å and 1 V at 2.58 Å, where Te had 3 Cu at 2.54 Å and 1 V at 2.56 Å. At a charge of 0, with one unpaired electron and 56% of the atoms' spin on five V, it has 3 Cu at 2.52 to 2.57 Å and 1 V at 2.59 Å, where Te had 3 Cu at 2.54 Å and 1 V at 2.56 Å. At a charge of +1, it has 3 Cu at 2.51 to 2.59 Å and 1 V at 2.60 Å, where Te had 3 Cu at 2.54 Å and 1 V at 2.56 Å.", "At a charge of +1 and 0 a carrier has a wide orbital, which in so small a cell gains up to 0.11 eV too much by exchange with itself, so it may be bound that much less.", "At a charge of 0 the host's own atoms have taken moments in the hybrid, which the runs without spin lack. That can make it far too stable, so these levels and energies can't be trusted."]}, "run_times": {"this_property": ["Our DFT code, r²SCAN single point, 2 runs (8 atoms): 5 s (54 k-points) and 9 s (256 k-points) on 4 vCPUs (Intel Xeon).", "Our DFT code, r²SCAN single point with band energies (8 atoms, 108 k-points, bands at 51 k-points): 8 s on 16 vCPUs (Intel Xeon).", "Our DFT code, r²SCAN single point with band energies, 2 runs (8 atoms): 7 s (108 k-points, bands at 44 k-points) and 7 s (5×5×5 k-mesh, bands at 4 k-points) on 4 vCPUs.", "Our DFT code, HSE06 single point with band energies (8 atoms, 5×5×5 k-mesh, bands at 4 k-points): 96 s on 16 vCPUs (AMD EPYC).", "Our DFT code, HSE06 single point (8 atoms, 5×5×5 k-mesh): 23 s on 16 vCPUs (AMD EPYC).", "Our DFT code, r²SCAN DFPT Γ-point phonons, permittivity and Born charges with their ground state (8 atoms, 108 k-points, further k-points of its own for the field's response): 1.8 min on 4 vCPUs (Intel Xeon 6975P-C).", "pydefect, finite-size charge corrections, 11 runs: 2 to 3 s each on 4 vCPUs (AMD EPYC), summing to 27 s.", "Its runs, timed or not, include those on the perfect crystal, and the semilocal search for the defect's structures."]}}